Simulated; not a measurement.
{"material": "Pd on α-Ga₂O₃(11-20)", "family": "contacts to zinc oxide and gallium oxide", "design": {"semiconductor": "alpha-Ga2O3", "face": "(11-20)", "contact": "Pd"}, "name": "Pd on α-Ga₂O₃(11-20)", "semiconductor": "alpha-Ga2O3", "semiconductor_face": "(11-20)", "contact": "Pd", "contact_structure": "fcc", "contact_space_group": "Fm-3m", "spin": "none, so any magnetic order is left out", "terminating_element": null, "segregated_element": null, "method": "Periodic cells of alternating semiconductor and contact, each with two interfaces and its own orientation of the contact, which takes the strain. The learned potential PET-MAD chose each cell's endings and arrangement. Our DFT code then relaxed all but the semiconductor's middle in r²SCAN (PAW, 480 eV). A barrier joins r²SCAN's Fermi level to the bulk's HSE06 band edges through the electrostatic potential in that middle, with spin–orbit coupling in the valence edge. It and the interface energy are means of the cell's two interfaces. The interface energy is against the bulk semiconductor and the strained contact, whose strain energy is the learned potential's, at the chemical potentials given, which are in the middle of any range that is left free, and against the pure element for any added atoms. That with no reservoir has each cell at the potentials that favour it least, of those that the two crystals allow. A relaxation has settled once its forces are under 0.12 eV/Å and the next step promises under 0.03 eV, or once they are under 0.35 eV/Å and two steps have gained under 0.03 eV.", "check_against_measurements": {"summary": "This method failed its comparison with measurements on such contacts. Against published electron barriers of 28 contacts on ZnO and β-Ga₂O₃, it was 0.57 eV off (root mean square), and 0.28 eV too low on average. The difference between two contacts was 0.75 eV off, which is worse than the 0.25 eV of predicting none, as it makes barriers vary with the metal far more than measured ones do. Compounds and interface energies are unchecked. That comparison came before the search was made to favour stoichiometric faces, and a rerun of most of its cases was still worse than predicting none. The calculated gaps of ZnO and β-Ga₂O₃ are only 2.50 and 4.19 eV, against a measured 3.35 (as quoted in Allen's thesis, University of Canterbury, 2008) and 4.88 (as quoted by Mock et al., Physical Review B 96, 245205, 2017), so hole barriers are probably too low. So these values are this method's, and aren't known to be a real contact's.", "properties": {}}, "notes": ["with one cell, the barrier is that of the arrangement found, and another search could give a different one", "every interface is clean and at 0 K; the search lets the outer 3 to 4 Å of each crystal mix, which for a reactive metal can take up most or all of the contact, as that may be only 11 Å thick", "the search is short and can miss the lowest arrangement, and the barriers have no image lowering or band bending", "the k-mesh is shifted to leave out the zone's centre, so states at a band's very edge aren't sampled; a negative barrier means that the Fermi level lies in the band, and its size is rough", "VASP supplied the band edges' small steps from the k-mesh to the true extrema, and the spin–orbit shift", "in choosing the cells, any more or less O than a stoichiometric face has was priced at whichever end of the semiconductor's range of chemical potentials favours it least"], "electron_barrier_eV": 1.31, "hole_barrier_eV": 3.32, "hse06_band_gap_eV": 4.62, "interface_energy_J_per_m2": 1.93, "interface_energy_with_no_reservoir_J_per_m2": 1.93, "values_are": "means over the cells", "cells_without_a_result": 0, "barrier_standard_error_eV": 0.27, "barrier_standard_error_is": "from the 0.27 eV by which such a contact's cells usually scatter", "chemical_potentials_against_the_elements_eV": {"Ga": -2.59, "O": -1.72, "Pd": 0.0}, "cells": [{"contact_face": "(111)", "contact_strains_percent": [4.1, -6.4], "area_angstrom2": 38.7, "formula": "Ga40O60Pd36", "electron_barrier_eV": 1.31, "hole_barrier_eV": 3.32, "interface_energy_J_per_m2": 1.93, "k_mesh": [6, 4, 1], "largest_force_eV_per_angstrom": 0.056, "relaxation_settled": true, "thickest_mixed_layer_angstrom": 0.0, "contact_atoms": 36, "contact_atoms_over_3.6_angstrom_from_the_semiconductors": 24, "structure_from_the_learned_potential": {"lattice_angstrom": [[5.325, 0.0, 0.0], [0.659, 7.264, 0.0], [2.057, -2.097, 39.346]], "species": ["Pd", "Pd", "Pd", "Pd", "Pd", "Pd", "Pd", "Pd", "Pd", "Pd", "Pd", "Pd", "O", "O", "O", "Ga", "Ga", "Ga", "Ga", "O", "O", "O", "O", "O", "O", "Ga", "Ga", "Ga", "Ga", "O", "O", "O", "O", "O", "O", "Ga", "Ga", "Ga", "Ga", "O", "O", "O", "O", "O", "O", "Ga", "Ga", "Ga", "Ga", "O", "O", "O", "O", "O", "O", "Ga", "Ga", "Ga", "Ga", "O", "O", "O", "O", "O", "O", "Ga", "Ga", "Ga", "Ga", "O", "O", "O", "O", "O", "O", "Ga", "Ga", "Ga", "Ga", "O", "O", "O", "O", "O", "O", "Ga", "Ga", "Ga", "Ga", "O", "O", "O", "O", "O", "O", "Ga", "Ga", "Ga", "Ga", "O", "O", "O", "O", "O", "O", "Ga", "Ga", "Ga", "Ga", "O", "O", "O", "Pd", "Pd", "Pd", "Pd", "Pd", "Pd", "Pd", "Pd", "Pd", "Pd", "Pd", "Pd", "Pd", "Pd", "Pd", "Pd", "Pd", "Pd", "Pd", "Pd", "Pd", "Pd", "Pd", "Pd"], "cartesian_positions_angstrom": [[4.57, 6.358, -16.298], [2.358, 1.507, -16.279], [0.832, 3.919, -16.282], [1.915, 6.362, -16.262], [5.03, 1.517, -16.225], [3.503, 3.925, -16.242], [5.841, 5.464, -14.09], [3.638, 0.613, -14.033], [2.073, 3.046, -14.035], [3.18, 5.464, -13.945], [0.973, 0.632, -13.822], [4.742, 3.021, -13.809], [5.814, 5.428, -12.066], [3.491, 0.656, -11.953], [2.182, 2.974, -11.952], [1.63, 1.058, -11.354], [4.035, 2.574, -11.342], [1.912, 4.674, -11.145], [4.41, 6.219, -11.149], [2.463, 6.521, -10.538], [3.854, 4.374, -10.528], [0.173, 1.817, -10.364], [2.833, 1.815, -9.754], [1.181, 4.329, -9.445], [5.14, 6.566, -9.449], [1.385, 2.552, -8.737], [1.69, 6.23, -8.715], [4.629, 4.665, -8.712], [4.276, 1.076, -8.733], [0.882, 0.733, -8.003], [4.777, 2.897, -8.003], [3.159, 5.448, -7.779], [5.821, 5.447, -7.214], [2.126, 2.92, -7.006], [3.532, 0.711, -7.004], [1.963, 4.677, -6.227], [4.353, 6.218, -6.229], [1.638, 1.054, -6.229], [4.018, 2.578, -6.23], [3.868, 4.349, -5.495], [2.448, 6.547, -5.494], [5.49, 1.816, -5.27], [2.827, 1.816, -4.73], [1.201, 4.342, -4.504], [5.113, 6.552, -4.504], [1.357, 2.582, -3.738], [4.298, 1.05, -3.738], [4.627, 4.682, -3.738], [1.687, 6.214, -3.738], [0.873, 0.713, -2.982], [4.781, 2.919, -2.982], [3.157, 5.448, -2.76], [5.819, 5.448, -2.225], [3.536, 0.713, -2.003], [2.119, 2.919, -2.003], [4.349, 6.214, -1.246], [1.965, 4.682, -1.246], [1.635, 1.05, -1.246], [4.019, 2.582, -1.246], [3.865, 4.345, -0.489], [2.449, 6.551, -0.489], [5.49, 1.816, -0.267], [2.827, 1.816, 0.267], [1.203, 4.345, 0.489], [5.111, 6.551, 0.489], [1.357, 2.582, 1.246], [4.298, 1.05, 1.246], [4.627, 4.682, 1.246], [1.687, 6.214, 1.246], [0.873, 0.713, 2.003], [4.781, 2.919, 2.003], [3.157, 5.448, 2.225], [0.494, 5.448, 2.76], [3.536, 0.713, 2.982], [2.119, 2.919, 2.982], [4.349, 6.214, 3.738], [1.965, 4.682, 3.738], [1.635, 1.05, 3.738], [4.019, 2.582, 3.738], [3.863, 4.343, 4.504], [2.45, 6.552, 4.504], [5.49, 1.816, 4.73], [2.827, 1.816, 5.269], [1.204, 4.348, 5.494], [5.109, 6.547, 5.495], [1.355, 2.578, 6.229], [4.299, 1.054, 6.23], [1.688, 6.219, 6.228], [4.624, 4.676, 6.228], [4.786, 2.92, 7.005], [0.866, 0.712, 7.005], [3.156, 5.447, 7.213], [5.818, 5.447, 7.778], [2.11, 2.9, 8.003], [3.54, 0.734, 8.003], [4.347, 6.229, 8.711], [1.962, 4.667, 8.716], [1.608, 1.077, 8.736], [4.04, 2.557, 8.734], [2.47, 6.565, 9.448], [3.838, 4.33, 9.45], [0.161, 1.818, 9.753], [2.82, 1.814, 10.36], [5.123, 6.524, 10.525], [1.188, 4.374, 10.537], [1.736, 6.221, 11.148], [4.57, 4.679, 11.15], [1.358, 2.572, 11.344], [4.279, 1.055, 11.343], [0.811, 0.659, 11.953], [4.824, 2.973, 11.952], [3.163, 5.47, 12.063], [2.024, 2.978, 13.812], [3.578, 0.591, 13.8], [5.797, 5.412, 13.921], [0.922, 0.566, 14.032], [4.685, 2.999, 14.029], [3.134, 5.411, 14.083], [3.291, 2.095, 16.215], [5.48, 6.95, 16.231], [1.739, 4.516, 16.248], [0.639, 2.106, 16.273], [2.827, 6.957, 16.276], [4.41, 4.518, 16.289], [5.67, 3.626, 18.539], [1.436, 6.053, 18.537], [1.897, 1.207, 18.534], [3.004, 3.624, 18.529], [4.099, 6.052, 18.531], [4.558, 1.204, 18.526], [1.615, 2.728, 20.806], [2.708, 5.155, 20.809], [3.157, 0.309, 20.806], [4.278, 2.727, 20.802], [5.368, 5.155, 20.798], [0.496, 0.312, 20.814]]}, "structure_relaxed_in_r2scan": {"lattice_angstrom": [[5.325, 0.0, 0.0], [0.659, 7.264, 0.0], [2.072, -2.154, 39.327]], "species": ["Pd", "Pd", "Pd", "Pd", "Pd", "Pd", "Pd", "Pd", "Pd", "Pd", "Pd", "Pd", "O", "O", "O", "Ga", "Ga", "Ga", "Ga", "O", "O", "O", "O", "O", "O", "Ga", "Ga", "Ga", "Ga", "O", "O", "O", "O", "O", "O", "Ga", "Ga", "Ga", "Ga", "O", "O", "O", "O", "O", "O", "Ga", "Ga", "Ga", "Ga", "O", "O", "O", "O", "O", "O", "Ga", "Ga", "Ga", "Ga", "O", "O", "O", "O", "O", "O", "Ga", "Ga", "Ga", "Ga", "O", "O", "O", "O", "O", "O", "Ga", "Ga", "Ga", "Ga", "O", "O", "O", "O", "O", "O", "Ga", "Ga", "Ga", "Ga", "O", "O", "O", "O", "O", "O", "Ga", "Ga", "Ga", "Ga", "O", "O", "O", "O", "O", "O", "Ga", "Ga", "Ga", "Ga", "O", "O", "O", "Pd", "Pd", "Pd", "Pd", "Pd", "Pd", "Pd", "Pd", "Pd", "Pd", "Pd", "Pd", "Pd", "Pd", "Pd", "Pd", "Pd", "Pd", "Pd", "Pd", "Pd", "Pd", "Pd", "Pd"], "cartesian_positions_angstrom": [[4.565, 6.361, -16.273], [2.352, 1.514, -16.259], [0.815, 3.927, -16.263], [1.912, 6.368, -16.243], [5.024, 1.52, -16.217], [3.487, 3.935, -16.231], [5.837, 5.463, -14.057], [3.632, 0.611, -14.01], [2.066, 3.042, -14.012], [3.175, 5.459, -13.902], [0.967, 0.629, -13.814], [4.734, 3.022, -13.807], [5.819, 5.432, -12.028], [3.498, 0.665, -11.913], [2.177, 2.964, -11.915], [1.622, 1.057, -11.364], [4.048, 2.575, -11.365], [1.926, 4.675, -11.139], [4.4, 6.216, -11.141], [2.464, 6.526, -10.509], [3.857, 4.367, -10.504], [0.17, 1.817, -10.328], [2.83, 1.812, -9.71], [1.188, 4.333, -9.428], [5.135, 6.561, -9.43], [1.383, 2.55, -8.74], [1.69, 6.23, -8.72], [4.631, 4.664, -8.717], [4.278, 1.079, -8.738], [0.878, 0.725, -7.983], [4.781, 2.904, -7.982], [3.159, 5.448, -7.757], [5.821, 5.447, -7.194], [2.123, 2.916, -6.986], [3.535, 0.714, -6.986], [1.964, 4.678, -6.23], [4.353, 6.217, -6.23], [1.639, 1.054, -6.232], [4.018, 2.577, -6.233], [3.865, 4.343, -5.479], [2.45, 6.552, -5.479], [5.49, 1.816, -5.256], [2.828, 1.816, -4.714], [1.203, 4.344, -4.492], [5.112, 6.551, -4.492], [1.357, 2.582, -3.738], [4.298, 1.05, -3.738], [4.627, 4.682, -3.738], [1.687, 6.214, -3.738], [0.873, 0.713, -2.982], [4.781, 2.919, -2.982], [3.157, 5.448, -2.76], [5.819, 5.448, -2.225], [3.536, 0.713, -2.003], [2.119, 2.919, -2.003], [4.349, 6.214, -1.246], [1.965, 4.682, -1.246], [1.635, 1.05, -1.246], [4.019, 2.582, -1.246], [3.865, 4.345, -0.489], [2.449, 6.551, -0.489], [5.49, 1.816, -0.267], [2.827, 1.816, 0.267], [1.203, 4.345, 0.489], [5.111, 6.551, 0.489], [1.357, 2.582, 1.246], [4.298, 1.05, 1.246], [4.627, 4.682, 1.246], [1.687, 6.214, 1.246], [0.873, 0.713, 2.003], [4.781, 2.919, 2.003], [3.157, 5.448, 2.225], [0.494, 5.448, 2.76], [3.536, 0.713, 2.982], [2.119, 2.919, 2.982], [4.349, 6.214, 3.738], [1.965, 4.682, 3.738], [1.635, 1.05, 3.738], [4.019, 2.582, 3.738], [3.865, 4.345, 4.492], [2.448, 6.551, 4.492], [5.49, 1.816, 4.714], [2.827, 1.816, 5.256], [1.201, 4.344, 5.478], [5.112, 6.553, 5.479], [1.354, 2.579, 6.232], [4.299, 1.055, 6.233], [1.687, 6.217, 6.23], [4.624, 4.679, 6.231], [4.782, 2.918, 6.986], [0.87, 0.716, 6.986], [3.156, 5.449, 7.194], [5.817, 5.448, 7.758], [2.117, 2.907, 7.982], [3.536, 0.728, 7.983], [4.345, 6.231, 8.718], [1.962, 4.666, 8.719], [1.61, 1.081, 8.738], [4.041, 2.553, 8.74], [2.462, 6.562, 9.428], [3.842, 4.335, 9.431], [0.166, 1.822, 9.71], [2.822, 1.815, 10.327], [5.118, 6.53, 10.504], [1.185, 4.371, 10.508], [1.723, 6.222, 11.139], [4.575, 4.682, 11.143], [1.364, 2.573, 11.355], [4.262, 1.055, 11.372], [0.813, 0.669, 11.914], [4.816, 2.967, 11.913], [3.155, 5.466, 12.027], [2.024, 2.996, 13.809], [3.581, 0.604, 13.808], [5.798, 5.431, 13.894], [0.925, 0.584, 14.011], [4.685, 3.015, 14.009], [3.135, 5.426, 14.055], [3.292, 2.11, 16.215], [5.489, 6.957, 16.228], [1.738, 4.526, 16.239], [0.638, 2.115, 16.258], [2.836, 6.967, 16.262], [4.41, 4.533, 16.271], [5.672, 3.622, 18.529], [1.447, 6.05, 18.529], [1.901, 1.206, 18.525], [3.01, 3.626, 18.519], [4.109, 6.048, 18.525], [4.564, 1.202, 18.517], [1.614, 2.699, 20.799], [2.712, 5.121, 20.806], [3.162, 0.278, 20.8], [4.276, 2.698, 20.796], [5.375, 5.126, 20.795], [0.499, 0.282, 20.809]]}}], "run_times": ["structure search with the learned potential PET-MAD (136 atoms): 649 s on 16 vCPUs (AMD EPYC).", "r²SCAN relaxation in our DFT code (136 atoms): 522 s on 16 vCPUs (Intel Xeon).", "r²SCAN single point in our DFT code (136 atoms): 734 s on 16 vCPUs (AMD EPYC)."]}